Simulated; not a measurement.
{"what": "The least recoil energy that knocks HF off a surface, as in sputtering and in the ion step of plasma atomic layer etching", "surface": "a rearranged form of amorphous HfO₂ with F, then modified (added HF: 6 in the cell, or 5.0 per nm²)", "kick": "It's given to the group HF, led by its F, along the outward normal. All its atoms get the same velocity, whereas a real collision usually hits one. Of a recoil of the F alone, only 95% would be the motion of the group as a whole, so its threshold could be quite different.", "series": "Other records change the material, its ending, the modifier, its coverage, the kicked atoms or the angle.", "method": "Born–Oppenheimer molecular dynamics in plane-wave PAW DFT, with r²SCAN in VASP, a cutoff of 400 eV and no dipole correction. It has Γ alone, Gaussian smearing of 0.08 eV, whose free energy it follows, and the PAW files F, H, Hf_pv and O.", "search": "The kicked atoms are given one common velocity, and the rest start still, at 0 K. Velocity Verlet moves them on VASP's forces, with no thermostat and a time step that keeps each move under about 0.1 Å. As bonds stretch, the electrons are solved again from spin-polarised starts, and a lower state is taken. A trial near the threshold then goes back to about where that state became the lower. The energy that it still gains is added to the outward motion of the kicked atoms and their ligands. A trial ends once the leading atom has turned back, or has come clear, with whatever it carries, by 2.5 Å more than the covalent radii's sum and at least 4 Å, or by 0.8 Å less once it's over the whole slab and pulled by under 0.2 eV/Å. One that does neither in 1.6 ps or 700 steps, or that nears the slab's next image, counts as not leaving. One that is clear counts as leaving if it has energy to spare. That is its kinetic energy along the normal, less the binding that remains and the numerical drift of the total energy, of which a hot molecule, or one with atoms that weren't kicked, is charged only its rise's share. The binding comes from the slab and the fragment calculated apart, each neutral and as it stands. Kicks are tried until one that takes it off and one that doesn't lie within 6%. That assumes that a stronger kick never does less, which can fail where the atom runs into others or can take them with it. Where that seemed likely, a weaker kick was tried too.", "limits": "This is one site and one direction, and counts only the first flight. What leaves is taken to be neutral, and the electrons stay in their lowest state that was found. Their total spin is free to change, which a real flight may be too quick for, and would then cost more. There are no vibrations, which would spread the threshold, and no spin–orbit coupling, which would lower it for a heavy open-shell atom. It isn't the ion energy at which sputtering begins, since an ion passes on only part of its energy, and that has to be turned outwards.", "check_against_measurements": "Three thresholds in r²SCAN were checked against electron-beam damage. A threshold's largest part is the energy to free an atom, which was checked by 24 elements' cohesive energies, without zero-point or spin–orbit terms. In r²SCAN those are a mean of 0.36 eV (6%) off, and the differences between elements 0.51 eV (25%), of which 94% have the right sign. The three thresholds meet the marks that were set beforehand, and those differences miss theirs, of 20%. Neither check has a surface of this sort, so it's unchecked.", "slab": "Hf₂₈F₁₄H₁₂O₅₅, over 119 Å². The slab was cut from a glass that the learned potential PET-MAD-S 1.6 quenched from the melt, and that r²SCAN+rVV10 relaxed to zero stress. Its lower part is held, and carries three split water molecules. That potential placed the water, and annealed the slab, and r²SCAN+rVV10 then chose among several forms. The top's F atoms took the places of the hydroxyls from four split water molecules. This is one patch of 1.2 nm² of one glass, whose sites differ from each other and from other patches'. All that, and any count in its name, describes the surface as it was first made. A further search with nothing added, on learned potentials and then in DFT, found a rearranged form, which is the start here. Its energy against the first, in eV a cell, is -0.29 in r²SCAN+rVV10, -0.28 in RPBE and -0.23 in rev-vdW-DF2. Back bonds broken: 5 Hf–F and 4 Hf–O. New ones: 3 Hf–O and 4 Hf–F. A real surface needn't have this form. The modified layer is the lowest, in r²SCAN+rVV10 in our DFT code, of those that learned potentials proposed after 8,682 trial structures. A plasma leaves a layer that is less ordered, and often thicker. Its lattice is r²SCAN+rVV10's, from our DFT code. Its free atoms were relaxed in r²SCAN in VASP, to a largest force of 0.04 eV/Å.", "threshold_in_r²SCAN": {"eV": 1.57, "between_eV": [1.504, 1.587], "found": "where the spare energy vanishes, by interpolation", "the_F_leaves_just_above_it_as": "HF", "ratio_to_the_frozen_removal_energy": 0.86}, "the_kicked_atoms": {"about": "In r²SCAN, before the kick. Bonds are judged by distance, up to 1.25 times the covalent radii's sum, but none is counted between a compound's cations, and only one for an H on a non-metal. Bader's charges scatter by about 0.1 e between like atoms.", "kicked_mass_Da": 20.0, "depth_of_the_F_under_the_highest_atom_Å": 2.49, "bonds_to_the_rest_Å": {"F–Hf": [2.34]}, "bonds_within_the_group_Å": {"F–H": [1.03]}, "Bader_charges_e": {"the_kicked_F": -0.83, "the_whole_group": -0.04, "mean_of_the_atoms_that_hold_it": {"Hf": 2.64}}, "the_slab's_gap_on_these_k_points_eV": 4.46}, "frozen_removal_energy": {"about": "The energy to take the kicked atoms far away with every atom frozen, theirs and the slab's, as single points on the r²SCAN structure. The slab and the free atoms are each neutral, and each the lowest that a few starting spins led to. The other methods start from r²SCAN's electronic states, and only rVV10 has long-range dispersion. Nothing relaxes, so it's more than a desorption energy.", "eV": {"r²SCAN": 1.83, "r²SCAN+rVV10": 1.97, "PBEsol": 1.77, "RPBE": 1.19, "HSE06": 1.68}, "the_methods": "agree that it costs energy", "spread_eV": 0.77, "spread_%_of_r²SCAN's": 42.2, "moments_in_r²SCAN_μB": {"free HF": 0, "the slab that is left": 0.0}}, "trials_in_r²SCAN": [{"kick_eV": 1.504, "outcome": "HF comes clear, but would fall back", "after_fs": 232, "steps_calculated": 155, "highest_rise_of_the_group's_centre_Å": 4.46, "binding_that_remains_eV": 0.14, "spare_eV": -0.11, "drift_of_the_total_energy_%_of_the_kick": 8.1}, {"kick_eV": 1.587, "outcome": "HF leaves", "after_fs": 186, "steps_calculated": 124, "highest_rise_of_the_group's_centre_Å": 4.31, "binding_that_remains_eV": 0.14, "spare_eV": 0.03, "drift_of_the_total_energy_%_of_the_kick": 6.5}, {"kick_eV": 1.721, "outcome": "HF leaves", "after_fs": 150, "steps_calculated": 100, "highest_rise_of_the_group's_centre_Å": 4.07, "binding_that_remains_eV": 0.13, "spare_eV": 0.24, "drift_of_the_total_energy_%_of_the_kick": 5.4}, {"kick_eV": 2.869, "outcome": "HF leaves", "after_fs": 97, "steps_calculated": 65, "highest_rise_of_the_group's_centre_Å": 4.2, "kinetic_energy_along_the_normal_eV": 1.57, "spare_eV": 1.44, "drift_of_the_total_energy_%_of_the_kick": 2.4}], "the_slowest_flight_that_left": {"about": "In r²SCAN, after the kick of 1.587 eV. The rise, the kinetic energy and the pull are along the normal, for the centre of mass of the kicked atoms with any ligands that hung on them, less any that have broken away. Their moment is that within the PAW spheres, which hold only part of it.", "columns": ["fs", "rise_Å", "kinetic_energy_eV", "the_cell's_potential_energy_eV", "pull_back_eV_per_Å", "moment_μB"], "rows": [[13.3, 0.5, 1.31, 0.23, 0.68, 0.0], [28.3, 1.0, 1.03, 0.49, 0.47, 0.0], [46.3, 1.54, 0.79, 0.7, 0.0], [64.3, 2.01, 0.64, 0.82, 0.27, 0.0], [85.3, 2.5, 0.52, 0.87, 0.25, 0.0], [109.3, 3.01, 0.9, 0.19, 0.0], [136.3, 3.52, 0.33, 0.99, 0.17, 0.0], [166.3, 4.02, 0.25, 1.05, 0.14, 0.0]], "hardest_pull_eV_per_Å": 0.74, "at_a_rise_of_Å": 0.39, "as_HF_comes_clear": {"angle_from_the_normal_deg": 48, "kinetic_energy_of_its_sideways_motion_eV": 0.27, "kinetic_energy_of_its_rotation_and_vibration_eV": 0.01, "kinetic_energy_of_the_slab_eV": 0.11, "largest_move_of_an_atom_of_the_slab_Å": 0.84}}, "tests_of_the_method": {"The frozen removal energy in r²SCAN on a shifted 2×2 mesh": {"eV": 1.83, "difference_eV": 0.0, "difference_%": -0.1}}, "structure": {"about": "In Å, with atoms counted from 0.", "cell": [[11.045, 0.0, 0.0], [-0.301, 10.819, 0.0], [0.0, 0.0, 27.0]], "symbols": ["O", "O", "O", "Hf", "Hf", "O", "O", "O", "Hf", "O", "Hf", "Hf", "O", "O", "O", "O", "O", "Hf", "O", "Hf", "Hf", "O", "O", "O", "O", "O", "O", "Hf", "O", "O", "Hf", "O", "Hf", "Hf", "O", "Hf", "O", "O", "O", "Hf", "O", "H", "H", "O", "H", "H", "O", "H", "H", "O", "Hf", "O", "O", "O", "O", "O", "Hf", "Hf", "O", "O", "Hf", "O", "O", "Hf", "O", "O", "O", "O", "Hf", "O", "Hf", "O", "Hf", "O", "O", "O", "O", "Hf", "Hf", "Hf", "Hf", "O", "O", "F", "O", "Hf", "O", "O", "F", "O", "Hf", "F", "F", "H", "F", "F", "F", "H", "F", "F", "F", "F", "F", "H", "H", "H", "H", "F", "F"], "positions": [[4.261, 1.958, 4.916], [9.528, 8.735, 4.066], [10.165, 4.413, 4.75], [1.026, 4.792, 4.981], [-0.088, 9.996, 4.558], [4.146, 7.474, 2.655], [6.901, 8.256, 4.61], [1.971, 3.436, 3.627], [3.057, 7.979, 4.209], [5.046, 4.194, 6.951], [2.333, 1.742, 4.914], [5.618, 2.347, 6.356], [9.872, 0.572, 5.287], [7.57, 2.533, 5.751], [1.544, 9.102, 3.87], [0.983, 5.385, 6.872], [2.018, 6.307, 4.3], [8.725, 8.243, 5.782], [9.403, 6.454, 6.39], [8.717, 4.309, 6.109], [5.617, 9.168, 6.042], [10.53, 9.066, 6.431], [4.279, 2.08, 8.061], [5.564, 0.263, 6.567], [1.72, 0.124, 5.932], [3.958, 7.954, 6.117], [6.887, 7.56, 6.973], [8.797, 1.012, 6.78], [7.66, 9.826, 6.836], [9.74, 2.813, 7.216], [-0.152, 6.857, 7.828], [7.726, 4.499, 7.956], [0.732, 10.249, 7.7], [0.517, 3.438, 7.92], [1.548, 3.061, 6.13], [6.206, 5.764, 7.69], [1.466, 8.172, 7.661], [6.846, 1.814, 8.203], [5.192, 9.052, 8.168], [3.387, 7.977, 8.179], [6.962, 5.309, 5.578], [6.879, 6.044, 4.958], [6.892, 8.544, 3.691], [1.034, 0.885, 3.479], [0.503, 1.544, 3.021], [2.618, 3.776, 3.006], [4.565, 9.685, 4.312], [4.377, 10.627, 4.22], [3.936, 6.808, 2.0], [4.174, 6.159, 8.332], [3.974, 3.921, 8.742], [9.422, 8.095, 8.787], [9.987, 0.17, 8.207], [10.388, 5.109, 8.738], [5.771, 4.426, 9.575], [2.772, 10.157, 8.575], [5.274, 0.328, 8.66], [7.358, 8.702, 8.797], [1.003, 1.479, 8.318], [3.889, 2.982, 10.632], [7.496, 3.161, 9.589], [-0.017, 3.092, 10.141], [0.477, 6.953, 10.151], [5.005, 6.514, 13.47], [6.781, 6.857, 9.419], [0.435, 9.871, 9.714], [4.406, 0.32, 10.46], [6.712, 10.458, 9.624], [10.733, 1.03, 9.93], [8.262, 4.767, 10.687], [10.294, 5.049, 10.747], [8.834, 1.784, 10.147], [2.276, 10.27, 10.672], [2.066, 4.02, 9.141], [6.456, 2.071, 10.985], [7.959, 8.602, 10.861], [3.135, 8.206, 10.36], [10.069, 8.569, 10.706], [7.488, 6.625, 11.332], [7.859, 0.418, 11.321], [4.714, 1.665, 12.008], [1.531, 1.178, 10.988], [9.518, 10.513, 11.261], [6.23, 0.078, 12.508], [1.026, 4.875, 11.753], [1.927, 3.19, 11.087], [9.5, 6.779, 11.629], [5.803, 4.863, 14.682], [3.381, 0.023, 12.564], [1.002, 8.897, 11.926], [1.836, 6.773, 11.743], [3.535, 5.279, 13.59], [3.372, 7.672, 12.892], [5.602, 4.77, 10.488], [2.885, 2.574, 12.803], [5.439, 2.501, 13.632], [0.93, 6.86, 13.438], [3.995, 8.046, 10.81], [9.81, 3.622, 12.536], [5.927, 5.24, 11.963], [8.559, 1.648, 12.826], [7.173, 6.788, 13.377], [3.363, 5.68, 11.012], [6.716, 4.914, 14.992], [5.626, 3.94, 14.356], [9.23, 2.776, 12.664], [0.986, 9.002, 12.891], [5.111, 7.562, 15.028], [5.559, 7.63, 11.769]], "held_atoms": [0, 1, 2, 3, 4, 5, 6, 7, 8, 9, 10, 11, 12, 13, 14, 15, 16, 17, 18, 19, 20, 21, 22, 23, 24, 25, 26, 27, 28, 29, 30, 31, 32, 33, 34, 35, 36, 37, 38, 39, 40, 41, 42, 43, 44, 45, 46, 47, 48], "kicked_atoms": [98, 105], "direction_of_the_kick": [0, 0, 1], "moves_of_over_0.2_Å_by_the_end_of_the_trial_at_1.587_eV": {"Hf 70": [0.06, 0.11, -0.18], "F 83": [-0.2, -0.03, -0.06], "F 98": [-1.32, -0.88, 4.34], "F 100": [-0.17, -0.71, 0.42], "H 103": [0.04, -0.08, 0.2], "H 105": [-0.67, -0.73, 3.6]}}, "run_times": ["r²SCAN relaxation in VASP (109 atoms): 391 s on 32 vCPUs (AMD EPYC).", "single point in VASP (r²SCAN), 8 runs (107 to 109 atoms): 74 to 490 s each on 32 vCPUs (AMD EPYC, Intel Xeon).", "single points of a free atom or molecule in VASP, in several spin states (r²SCAN), 5 runs (2 atoms): 34 to 62 s each on 16 vCPUs (AMD EPYC, Intel Xeon).", "a leg of a r²SCAN trajectory in VASP, 6 runs (109 atoms): 252 to 4,555 s each on 32 vCPUs (AMD EPYC, Intel Xeon).", "single points in VASP (r²SCAN, r²SCAN+rVV10, PBEsol, RPBE), 2 runs (107 to 109 atoms): 151 to 235 s each on 32 vCPUs (AMD EPYC, Intel Xeon).", "single points of a free atom or molecule in VASP, in several spin states (r²SCAN, r²SCAN+rVV10, PBEsol, RPBE) (2 atoms): 71 s on 16 vCPUs (Intel Xeon).", "r²SCAN single point in VASP, with Bader's charges by critic2 (109 atoms): 94 s on 32 vCPUs (AMD EPYC).", "single points in VASP (r²SCAN, HSE06), 2 runs (107 to 109 atoms): 789 to 909 s each on 32 vCPUs (AMD EPYC).", "single points of a free atom or molecule in VASP, in several spin states (r²SCAN, HSE06) (2 atoms): 60 s on 16 vCPUs (AMD EPYC)."]}